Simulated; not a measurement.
{"formula": "Sm2MgIrO6", "space_group": "P2_1/c", "property": "dielectric response", "method": {"name": "PBEsol+U (U = 2.5 eV on Ir) perturbation theory, at 0 K, in its magnetic order", "program": "our DFT code", "known_error": "In our tests of PBEsol on magnetic insulators, nearly all with a U, the electronic permittivity was typically 17% above the measured one (17 crystals, whose mean errors ran from 5 to 40%), and the static one typically 15% off, mostly too high, and at worst by about 43% (19, many measured at room temperature), but no tested crystal had a moment on a 4d or 5d metal."}, "notes": ["The indices and the reflectance, at normal incidence, hold well below the gap and above the vibrations, and the polarisability is by Clausius and Mossotti's relation. A single permittivity is a mean over directions, and the single index and the reflectance follow from the mean electronic permittivity. The principal indices are listed lowest first, and the birefringence is their spread.", "Tensors have x along a and y in the plane of a and b, and a Born tensor is that of the atom at its site's listed position, with a row for each direction of the field. An element's sites are numbered in the structure's order.", "The listed frequencies are harmonic, at Γ and transverse, with each degenerate set given once. Stability away from Γ wasn't calculated.", "The values leave out spin–orbit coupling.", "The remaining notes are on the crystal's structure and ground state.", "Sm is calculated as trivalent, with its 4f electrons held in the core, so their moment and levels are left out. Its PAW file is pslibrary's, regenerated with an added f projector that was set by agreement with VASP.", "Sm's empty 4f level may really lie below the conduction band, and narrow the gap.", "The ground state's values with spin–orbit coupling are our DFT code's without it, plus the changes that VASP finds in r²SCAN, since our DFT code can't add it with our PAW files that hold 4f electrons in the core.", "The magnetic orders were compared without spin–orbit coupling, which is strong on Ir, and can change which is lowest.", "r²SCAN can choose the wrong magnetic order, or give one to a crystal that really has none."], "caution": "Some of these results are doubtful; see the notes after them.", "values": {"static_permittivity": 18.0, "electronic_permittivity": 6.97, "ionic_permittivity": 11.0, "refractive_index": 2.64, "principal_refractive_indices": [2.45, 2.721, 2.736], "birefringence": 0.286, "reflectance_below_the_gap": 0.203, "electronic_polarisability_Å3_per_formula_unit": 18.7, "static_permittivity_tensor": [[17.2, 0, 0.3], [0, 17.6, 0], [0.3, 0, 19.0]], "electronic_permittivity_tensor": [[6.03, 0, -0.17], [0, 7.41, 0], [-0.17, 0, 7.47]], "born_charges_e": [{"site": "Sm", "mean": 4.07, "tensor": [[4.13, 0, -0.29], [-0.4, 4.21, 0.27], [0.09, 0.42, 3.88]]}, {"site": "Mg", "mean": 2.51, "tensor": [[2.36, -0.12, 0.35], [0.39, 2.59, 0.07], [-0.27, 0.03, 2.59]]}, {"site": "Ir", "mean": 3.12, "tensor": [[2.32, -0.94, 0.54], [-1.21, 3.35, 0.38], [0.13, 0.31, 3.7]]}, {"site": "O1", "mean": -2.34, "tensor": [[-2.16, -0.21, -0.51], [-0.26, -1.99, 0.01], [-0.49, 0.26, -2.87]]}, {"site": "O2", "mean": -2.18, "tensor": [[-2.39, 0.25, -0.01], [0.08, -2.14, -0.03], [0.26, -0.05, -2.02]]}, {"site": "O3", "mean": -2.37, "tensor": [[-1.92, -0.57, 0.36], [-0.53, -3.05, 0.42], [0.21, 0.57, -2.14]]}], "infrared_active_frequencies_cm-1": [76, 116, 121, 141, 144, 148, 153, 157, 172, 264, 289, 293, 306, 307, 314, 332, 334, 352, 354, 383, 395, 405, 415, 443, 445, 477, 483, 556, 564, 575, 575, 597, 616], "permittivity_that_each_adds": [0.01, 0.07, 0.29, 0.12, 1.25, 1.3, 0.05, 1.13, 0.97, 0.01, 0.65, 0.55, 0.52, 0.02, 0.06, 0.17, 0.11, 0.31, 0.05, 0.81, 0.09, 0.07, 0.48, 0.69, 0.06, 0.01, 0.01, 0.02, 0.44, 0.02, 0.25, 0.4, 0.02], "other_optical_frequencies_cm-1": [99, 101, 130, 131, 136, 162, 237, 246, 264, 279, 304, 329, 373, 390, 398, 419, 422, 463, 568, 578, 589, 634, 658, 685], "highest_polar_longitudinal_frequency_cm-1": 668}, "structure": {"cell": {"a": 5.386, "b": 5.723, "c": 9.399, "beta": 125.06}, "sites": [["Sm", "4e", 0.27, 0.0689, 0.748], ["Mg", "2a", 0, 0, 0], ["Ir", "2d", 0.5, 0, 0.5], ["O", "4e", 0.1487, 0.0311, 0.2528], ["O", "4e", 0.2473, 0.7011, 0.0547], ["O", "4e", 0.3659, 0.2044, 0.053]], "relaxed_in": "r²SCAN", "starting_structure": "a calculated one from the Materials Project"}, "ground_state": {"method": "r²SCAN", "program": "our DFT code", "energy_above_hull_meV_per_atom": 0, "magnetic_order_without_4f_moments": "antiferromagnetic"}, "notes_on_the_results": {"notes": ["In r²SCAN the gap is under 0.3 eV, so the crystal was relaxed again in PBEsol+U, with a U of 2.5 eV on Ir. These results are for that crystal, and the structure that is given is the one from which it began. The new cell is 1.0% smaller, and its gap on the k-mesh is 0.57 eV.", "The least direct gap is only 0.58 eV in PBEsol+U, whose gaps are usually too narrow, so the electronic permittivity and the figures that grow with it may be too large. In our tests r²SCAN's ε∞ was 7% above measurement in GaAs, but 29% in Cu₂O, whose band edge has d states.", "Of the 11.0 that the ions add to the mean permittivity, 1.30 comes from the vibration at 148 cm⁻¹ (kinetic energy 53% Sm and 36% Ir), 1.25 from that at 144 cm⁻¹ (51% Ir and 37% Sm) and 1.13 from that at 157 cm⁻¹ (55% Sm, 24% Ir and 15% O). The lowest vibration that adds 0.1 or more is at 121 cm⁻¹ (49% Ir, 41% Sm and 11% O), and adds 0.29. The polar vibrations' mean frequency, weighted by what each adds and taken over inverse squares, is 202 cm⁻¹.", "The lowest optical vibration's kinetic energy is 68% Sm, 20% Ir and 11% O, and the highest one's 100% O.", "With so narrow a gap the electronic permittivity can be far off.", "The structure's symmetry forbids piezoelectricity.", "A separate calculation in HSE06, on the structure that is given, gave a mean electronic permittivity of 4.74. HSE06 was usually the nearer to measurement in our tests on magnets, so this record's electronic permittivity and indices may be too high by more than its known error says. But with so narrow a gap HSE06's can be far off too.", "The remaining notes are on the crystal's structure and ground state.", "The ground state's band edges weren't searched for again with spin–orbit coupling, so its gap with that may be too wide.", "Without a U, the gap in r²SCAN of a compound with moments on an open d shell can be several times too narrow.", "Spin–orbit coupling takes the ground state's largest spin moment from 0.45 to 0.28 μB, as VASP has it in r²SCAN."]}, "run_times": {"this_property": ["Our DFT code, PBEsol+U single point, 4 runs (40 atoms, spin-polarised): from 17 s (24 k-points) to 37 s (96 k-points) on 16 vCPUs (AMD EPYC), summing to 1.7 min.", "Our DFT code, PBEsol+U search for the lowest filling of the orbitals (40 atoms, 9 k-points, spin-polarised, light settings): 3.5 min on 4 vCPUs (AMD EPYC).", "Our DFT code, PBEsol+U relaxation (40 atoms, 45 k-points, spin-polarised, 6 steps): 72 s on 16 vCPUs (AMD EPYC).", "Our DFT code, PBEsol+U single point with band energies, 3 runs (40 atoms, 96 k-points, spin-polarised): from 44 s (bands at 33 k-points) to 2.7 min (bands at 115 k-points) on 16 vCPUs, summing to 4.3 min.", "Our DFT code, PBEsol+U DFPT Γ-point phonons, permittivity and Born charges with their ground state (40 atoms, 96 k-points, 384-point k-mesh for the field's response in a reduced basis, spin-polarised): 3.2 h on 32 vCPUs (Intel Xeon).", "Together these used 105 vCPU-hours."]}}